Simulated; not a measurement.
{"formula": "NaO3", "space_group": "Imm2", "property": "spontaneous polarisation and its reversal", "method": {"name": "r²SCAN, with a search for a non-polar structure from which the Berry phase could be followed, at 0 K", "program": "The DFT code, with our own scripts for that search", "known_error": "In our tests on eight crystals a second program repeated the reference's energy within about 4 meV per atom, but those references all had sound paths to their crystals, and lay less than 200 meV per atom above them."}, "notes": ["The reference was relaxed with its symmetry held, and is given with its own axes, origin and order of sites.", "The search went on to far references, which take a large shear, or a shift of over 1.2 Å for some atom or 0.56 Å as a root mean square.", "Of four far references that were found, DFT was given only the two that a learned potential, PET-OMat, chose after relaxing each itself. No value here is the potential's.", "References were sought only in the cell of the crystal's magnetic order. An antipolar order that needs a larger cell wasn't tried, and could lie far lower, even below the crystal.", "The remaining notes are on the crystal's structure and ground state.", "r²SCAN can choose the wrong magnetic order, or give one to a crystal that really has none."], "caution": "Some of these results are doubtful; see the notes after them.", "values": {"spontaneous_polarisation_μC_per_cm2": null, "switching_barrier_upper_bound_meV_per_atom": null, "polar_well_depth_upper_bound_meV_per_atom": null, "ideal_switching_field_upper_bound_MV_per_cm": null, "reference_energy_above_the_crystal_meV_per_atom": 661, "reference_structure": {"space_group": "C2/m", "cell": {"a": 6.787, "b": 4.991, "c": 4.105, "beta": 126.1}, "sites": [["Na", "2a", 0, 0, 0], ["O", "2b", 0, 0.5, 0], ["O", "4i", 0.2264, 0, 0.7215]]}}, "structure": {"cell": {"a": 3.433, "b": 5.307, "c": 5.684}, "sites": [["Na", "2a", 0, 0, 0], ["O", "2a", 0, 0, 0.4871], ["O", "4d", 0, 0.21, 0.6186]], "relaxed_in": "r²SCAN", "starting_structure": "a measured one from the Crystallography Open Database"}, "ground_state": {"method": "r²SCAN", "program": "dft", "energy_above_hull_meV_per_atom": 31, "magnetic_order": "antiferromagnetic"}, "notes_on_the_results": {"notes": ["No polarisation or barrier is given. The reference is a non-polar structure halfway to the reversed crystal, but its moments aren't the crystal's. Each atom is taken straight to a nearby place of its kind in the reversed copy, so routes on which a group turns far, and most on which layers slide, aren't tried.", "The reference lies so high that it says little of how firmly the crystal is polar, and no depth is given for the polar well.", "A far one, in space group F222, lies 1095 meV per atom above the crystal. It gives no polarisation, since it came out with no gap, or one under 0.15 eV, which in a magnet may be a failing of the calculation.", "The remaining notes are on the crystal's structure and ground state.", "Where a spin is spread over several atoms, as here, the gap in r²SCAN was typically about half of HSE06's in our tests."]}, "run_times": {"this_property": ["r²SCAN relaxation, 5 runs (8 atoms, spin-polarised): from 5 s (96 k-points, 2 steps) to 16 s (972 k-points, 2 steps) on 16 vCPUs (AMD EPYC), summing to 57 s.", "r²SCAN relaxation, 4 runs (8 atoms, spin-polarised): from 10 s (36 k-points, cell with vacuum, 2 steps) to 64 s (96 k-points, 35 steps) on 4 vCPUs (AMD EPYC), summing to 2.5 min.", "r²SCAN single point (8 atoms, 360 k-points, spin-polarised): 7 s on 16 vCPUs (AMD EPYC).", "r²SCAN single point with band energies, 3 runs (8 atoms, 360 k-points, spin-polarised): from 8 s (bands at 66 k-points) to 13 s (bands at 162 k-points) on 16 vCPUs (AMD EPYC), summing to 30 s.", "The learned potential PET-OMat, screening of polarisation-switching paths (8 atoms, 4 paths): 22 s on 4 vCPUs (AMD EPYC).", "Together these used 36 vCPU-minutes."]}}